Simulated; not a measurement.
{"formula": "Ba2LaBiO6", "space_group": "C2/m", "property": "orbital make-up of the electronic states", "method": {"name": "r²SCAN, with Löwdin's projections of the states", "program": "our DFT code", "known_error": "In our tests on 61 crystals, our DFT code and VASP agreed within 0.05 eV on a centre and 1 point on a share nine times in ten, but another choice of orbitals often changes a share by 10 to 60% of itself, and typically moves a centre by 0.1 eV, or by 0.3 for an early metal's d and 0.7 for a metal's p."}, "notes": ["Our DFT code projects the states on free atoms' orbitals, made orthogonal by Löwdin's method, and our own script averages over energy, so counts and shares are approximate.", "A shell's centre is the mean energy of the middle 80% of its filled states, over all its element's atoms, and its marks are the means around their 10% and 90% points. Its count includes its share of the bonds, so a formally empty shell has one too.", "What a shell has below the lowest energy that is counted, as in the 2s bands of N, O and F, is left out, so its count can be short.", "Energies are from the valence-band top, and states are counted down to −12 eV, or −17 for Ba 5p and Bi 6s. A shell may have gaps between its marks, so its centre is a mean and needn't be a level. Weight in a distant band can pull a mark far out, and the centre too.", "The shares of the highest filled and the lowest empty state are means over any states that are degenerate with them. Those within 0.3 eV can differ, since a flatter band nearby can outweigh that state.", "The rest of the states lies in shells that aren't named, such as most elements' outer s, or in no orbital, as between the atoms. Most metals' empty p shells aren't projected on, so their neighbours' counts and shares take in part of that weight.", "The empty d shell of Ba is projected on for the shares, and not for the counts.", "The d shells of Ba and La are wide enough to take in part of the neighbours' states, so their weight in the filled states can be too high.", "The f shell of La is empty in the free atom, so its count is mixed in from other states, and its weight in the filled states depends much on the projection.", "These states are calculated without spin–orbit coupling, which would split Ba 5p and Bi 6p.", "The remaining notes are on the crystal's structure and ground state.", "The gap in r²SCAN is typically 20 to 30% too narrow, by our tests."], "values": {"filled_shells": {"Ba 5p": {"electrons_per_atom": 5.9, "centre_eV": -10.6, "lower_mark_eV": -10.8, "upper_mark_eV": -10.3}, "La 5d": {"electrons_per_atom": 1.3, "centre_eV": -1.91, "lower_mark_eV": -5.8, "upper_mark_eV": -0.8}, "La 4f": {"electrons_per_atom": 0.3, "centre_eV": -0.94, "lower_mark_eV": -3.1, "upper_mark_eV": -0.2}, "Bi 6s": {"electrons_per_atom": 1.0, "centre_eV": -7.78, "lower_mark_eV": -10.0, "upper_mark_eV": -7.5}, "Bi 6p": {"electrons_per_atom": 1.1, "centre_eV": -3.22, "lower_mark_eV": -3.6, "upper_mark_eV": -2.5}, "O 2p": {"electrons_per_atom": 5.0, "centre_eV": -1.19, "lower_mark_eV": -3.3, "upper_mark_eV": -0.2}}, "shares_within_0.3_eV_of_the_valence_band_top_percent": {"O 2p": 92, "Ba 5d": 2, "La 4f": 1, "the rest": 4}, "shares_within_0.3_eV_of_the_conduction_band_bottom_percent": {"O 2p": 43, "Bi 6s": 31, "La 5d": 15, "Ba 5d": 2, "La 4f": 1, "the rest": 8}, "shares_of_the_highest_filled_state_percent": {"O 2p": 90, "La 4f": 2, "Ba 5d": 1, "the rest": 8}, "shares_of_the_lowest_empty_state_percent": {"O 2p": 39, "Bi 6s": 32, "La 5d": 18, "Ba 5d": 2, "the rest": 8}}, "structure": {"cell": {"a": 10.717, "b": 6.204, "c": 6.27, "beta": 125.12}, "sites": [["Ba", "4i", 0.2475, 0, 0.7392], ["La", "2a", 0, 0, 0], ["Bi", "2d", 0, 0.5, 0.5], ["O", "4i", 0.2659, 0, 0.189], ["O", "8j", 0.0427, 0.2614, 0.3097]], "relaxed_in": "r²SCAN", "starting_structure": "a calculated one from the Materials Project"}, "ground_state": {"method": "r²SCAN", "program": "our DFT code", "energy_above_hull_meV_per_atom": 0, "magnetic_order": "none"}, "notes_on_the_results": {"notes": ["The highest energy at which Ba 5p holds most of the states is −10.46 eV, and the next band begins 2.30 eV above that."]}, "run_times": {"this_property": ["Our DFT code, r²SCAN single point with density of states, 2 runs (10 atoms, 6×6×6 k-mesh, 13×13×13 k-mesh for the density of states): 32 to 54 s each on 16 vCPUs (AMD EPYC).", "Of these, the runs added for the analysis of the shells used 8.5 vCPU-minutes.", "Of these, the runs added for the analysis of the band edges used 14 vCPU-minutes."]}}